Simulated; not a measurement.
{"formula": "NbVC2", "space_group": "R-3m", "property": "altermagnetism and spin splitting", "method": {"name": "r²SCAN", "program": "dft", "known_error": "Its classing of a given order agreed with a second analysis for all 137 antiferromagnets in our tests, so it is as sure as the calculated order and structure."}, "caution": "The crystal's structure or ground state is in some doubt; see the notes after the results.", "values": {"is_altermagnet": false, "largest_spin_moment_within_a_sphere_μB": 0.32}, "structure": {"cell": {"a": 3.071, "c": 14.882}, "sites": [["Nb", "3a", 0, 0, 0], ["V", "3b", 0, 0, 0.5], ["C", "6c", 0, 0, 0.2451]], "relaxed_in": "r²SCAN", "starting_structure": "a calculated one from the Alexandria database"}, "ground_state": {"method": "r²SCAN", "program": "dft", "energy_above_hull_meV_per_atom": 85, "magnetic_order": "antiferromagnetic", "kind_of_order_is_decided_in_this_method": false}, "notes_on_the_results": {"notes": ["In the calculated order, spins are opposed in 2/3 of the V–V pairs at 3.07 Å. The real crystal's pattern can be another.", "It isn't an altermagnet, since a translation takes one spin's atoms to the other's, which makes the two spins' bands the same at every k-point. None of the orders that were searched is one.", "The remaining notes are on the crystal's structure and ground state.", "The magnetic order is undecided, since the lowest states are too close to rank with confidence. DFT often gives a metal weak moments that the real one lacks, so this one's may not be real."]}}